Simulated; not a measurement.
{"formula": "Ag2HgSnTe2S2", "space_group": "C2", "property": "self-trapping of a carrier as a small polaron", "of": {"carrier": "electron"}, "method": {"name": "r²SCAN+rVV10 supercell at one k-point, searched from several distortions in PBEsol, with the carrier's self-interaction avoided by taking its energy from an orbital of the distorted, neutral cell and its forces from a run with a twentieth of it", "program": "VASP 6.6.1, with our DFT code for the permittivities", "known_error": "In 34 cases in oxides and halides, of which only three were free holes, it agreed with measurement on whether a carrier traps itself."}, "notes": ["A starting distortion around a single atom was calculated for Sn, and for no other element.", "Only a few of the crystal's bonds and sites were distorted, so a trap elsewhere isn't ruled out.", "The values leave out spin–orbit coupling.", "The remaining notes are on the crystal's structure and ground state.", "The ground state's two gaps alone don't show whether spin–orbit coupling has inverted the bands.", "r²SCAN+rVV10 puts Cu's and Ag's filled d levels too high, so such a compound's gap is typically 0.6 to 1.1 eV too narrow, and can close."], "values": {"trapping_energy_eV": 0.0}, "structure": {"cell": {"a": 13.695, "b": 6.025, "c": 6.037, "beta": 115.1}, "sites": [["Ag", "4c", 0.247, 0, 0.3164], ["Hg", "2a", 0, 0.5451, 0], ["Sn", "2b", 0, 0.0584, 0.5], ["Te", "4c", 0.1405, 0.7852, 0.8666], ["S", "4c", 0.1143, 0.2687, 0.3588]], "relaxed_in": "r²SCAN+rVV10", "starting_structure": "a calculated one from the Open Quantum Materials Database"}, "ground_state": {"method": "r²SCAN+rVV10", "program": "our DFT code", "energy_above_hull_meV_per_atom": 59, "magnetic_order": "none"}, "notes_on_the_results": {"notes": ["The supercell has 48 atoms, and its images lie 11.4 Å apart. In that cell, at one mean-value k-point, away from Γ, VASP relaxed one starting distortion with PBEsol, in which it never bound the electron, and then that one with r²SCAN+rVV10. In r²SCAN+rVV10, at that k-point, the undistorted cell's lowest empty orbital is 30% on Te, 26% on S, 17% on Sn, 14% on Ag and 14% on Hg, counting only what lies within spheres about the atoms, which would miss much of it if it is s-like.", "No self-trapped electron was found. From the likeliest starting structure it spread too far to count as localised in both functionals, even when the forces that it exerts on the atoms were artificially increased. So the trapping energy is given as 0. A large polaron, wider than the cell, isn't ruled out."]}, "run_times": {"this_property": ["Our DFT code, r²SCAN single point, 2 runs (8 atoms): 6 s (48 k-points) and 18 s (200 k-points) on 4 vCPUs (AMD EPYC).", "Our DFT code, r²SCAN single point with band energies (8 atoms, 96 k-points, bands at 194 k-points): 19 s on 16 vCPUs (AMD EPYC).", "Our DFT code, r²SCAN single point with band energies, 3 runs (8 atoms, 96 k-points): from 13 s (bands at 6 k-points) to 19 s (bands at 16 k-points) on 4 vCPUs (AMD EPYC), summing to 48 s.", "Our DFT code, r²SCAN DFPT permittivity and Born charges with their ground state (8 atoms, 48 k-points): 8.1 min on 4 vCPUs (Intel Xeon 6975P-C).", "Our DFT code, r²SCAN DFPT Γ-point phonons with their ground state (8 atoms, 48 k-points): 46 min on 4 vCPUs (AMD EPYC).", "pydefect, finite-size charge corrections, 2 runs: 2 to 3 s each on 4 vCPUs (AMD EPYC)."]}}